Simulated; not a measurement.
{"step": "NH2* → NH* + H*", "face": "Ni(111)", "about": "Part of a network of reactions for the thermal atomic layer deposition of Ni on itself. The slab was cut from the crystal at rev-vdW-DF2's lattice (a = 3.497 Å), and is 6.1 Å thick, with its lowest 50% of atoms held. It's a magnet in rev-vdW-DF2, with up to 0.7 μB on an atom, and the learned potentials that proposed its structures take no spin. In rev-vdW-DF2's tests of this slab with Cl, CO and an adatom, a finer k-mesh than the energies' moved an energy of adsorption by up to 0.01 eV (0.8%), a wider cell (where the site was the same) by 0.007 eV (0.4%), and more held layers by 0.01 eV (0.6%), where the percentages are of those energies' mean size. r²SCAN+rVV10 makes the clean slab a stronger magnet than rev-vdW-DF2 does (0.81 μB an atom against 0.65), and can stand apart on it: counted from CH₄ and H₂, it puts a C atom 0.48 eV higher, against at most 0.13 on the pure metals without spin.", "method": "Plane-wave PAW DFT in our DFT code. rev-vdW-DF2 made the structures and vibrations, from starts that learned potentials proposed, and r²SCAN+rVV10, optB88-vdW and RPBE are single points on those structures. optB88-vdW is close kin to rev-vdW-DF2, so their agreement shows little, and RPBE has no dispersion, so it binds large fragments too weakly. A star marks what is adsorbed. Each fragment is alone in its cell on a clean face, where a film that grows is crowded and rough. Energies are electronic, with no zero-point energy unless they say so. The slab is Ni64, with its lowest 32 atoms held, in a cell of 0.85 nm² by 22.5 Å, with a dipole correction. Its k-mesh is 2×2 shifted for structures and 3×3 shifted for energies, which are extrapolated from a Gaussian smearing of 0.2 eV. Each energy had a search for lower electronic states. rev-vdW-DF2's also tested for a magnet, and the other methods have spin only where it found one. Wavenumbers are with the slab held still, so by the reduced mass the stretch of a bond to one of its atoms is too low, by up to about half where that atom is much the lighter. Reactants and products are each at their lowest found, and apart, from runs that aren't among those timed here. Atoms count as bonded within 1.22 times the sum of their covalent radii plus 0.1 Å, and hollows of different stacking aren't told apart.", "search": "The learned potential PET-MAD began 18 scans and 40 guesses with the bonds half made, and refined the lowest, which it also tried at 24 other places. Another learned potential climbed from 32 copies of the lowest tops. DFT tried 2 of the lowest paths, and a lower one may exist. Moves between sites and conformers are taken to be faster than the step. One calculator jumped between all these structures, which is the likely cause of any warning on its trajectory's energy.", "known_errors": ["Against 15 barriers of small molecules on Ru, Rh, Ir and NiAl, derived from measurements (three are those of functionals that match molecular beams, one of them RPBE), the mean absolute error was 0.41 eV (46% of the mean size) in rev-vdW-DF2, 0.50 (55%) in r²SCAN+rVV10, 0.35 (39%) in optB88-vdW and 0.16 (18%) in RPBE. On average rev-vdW-DF2 put the 7 from the gas 0.56 eV (77%) too low, the 5 splittings on the surface 0.29 eV (31%) too low and the 3 recombinations 0.28 eV (22%) too high. In rev-vdW-DF2, 29 differences between them of over 0.2 eV (0.87 on average) were 58% off, and 86% had the right sign. So rev-vdW-DF2 missed our pass mark (0.2 eV and 25%, with differences under 50% off and 85% right in sign). RPBE met it. Trends between faces are barely tested. No measured case had a halogen, a precursor or a large ligand, or was on Mo or a silicide.", "A random 162 steps were searched again on PET-MAD alone, about three times as hard and from another seed. In rev-vdW-DF2 its top was over 0.1 eV lower (about 14% of a typical barrier) in 24, and that much higher in 11. Only 10 of the lower ones were converged saddles that lead to the products, and those were at most 0.5 eV lower.", "As a test of the program alone, VASP made r²SCAN+rVV10 single points on the same structures for 1099 steps of smaller fragments without spin. Its barriers differed from our DFT code's by a mean 0.004 eV (0.6% of their mean size), and by at most 0.03."], "outcome": "The top is a saddle that was converged on DFT's forces, with a negative curvature along its mode. DFT relaxations from its two sides gave the structures before and after it. Those could stop at 0.05 eV/Å, so either may be a shelf and no true minimum.", "top_above_the_reactants_eV": {"rev-vdW-DF2": 0.74, "r²SCAN+rVV10": 0.8, "optB88-vdW": 0.82, "RPBE": 0.87, "range": "0.13 eV, 16% of their mean size (0.08 eV without RPBE)"}, "reaction_energy_eV": {"rev-vdW-DF2": -0.38, "r²SCAN+rVV10": -0.31, "optB88-vdW": -0.32, "RPBE": -0.23, "range": "0.15 eV, 48% of their mean size (0.07 eV without RPBE)", "signs": "agree"}, "rates": {"about": "By transition-state theory, at kT/h over the highest in free energy of the top and the two sides, with no tunnelling, diffusion or count of equivalent paths. Where two fragments meet, a constant is per site, and is to be multiplied by both coverages. The adsorbate's atoms vibrate harmonically on a rigid slab, with imaginary modes and those under 50 cm⁻¹ raised to that, which understates the entropy of what is loosely bound.", "°C": [200, 300, 400], "forward": {"rev-vdW-DF2_zero_point_change_to_the_top_eV": -0.21, "rev-vdW-DF2_prefactor_over_the_top_at_300_°C_per_s": "7.1e+12", "log10_rate_constant_per_s": {"rev-vdW-DF2": [7.2, 8.2, 9.0], "r²SCAN+rVV10": [6.5, 7.7, 8.5], "optB88-vdW": [6.3, 7.5, 8.3], "RPBE": [5.7, 7.0, 8.0], "range": [1.5, 1.2, 1.0], "range_without_RPBE": [0.9, 0.7, 0.7]}}, "backward": {"rev-vdW-DF2_zero_point_change_to_the_top_eV": -0.08, "rev-vdW-DF2_prefactor_over_the_top_at_300_°C_per_s": "2.0e+13", "log10_rate_constant_per_s": {"rev-vdW-DF2": [2.2, 4.2, 5.6], "r²SCAN+rVV10": [2.3, 4.3, 5.7], "optB88-vdW": [1.9, 4.0, 5.4], "RPBE": [2.3, 4.3, 5.7], "range": [0.4, 0.3, 0.3], "range_without_RPBE": [0.4, 0.3, 0.3]}}}, "in_rev-vdW-DF2": {"apart": {"NH2*": "N to 2 Ni", "H*": "H to 3 Ni", "NH*": "N to 3 Ni"}, "along_the_path": {"before": {"eV_against_the_top_on_the_structures_mesh": -0.74, "parting_N1–H3_Å": 1.03, "bonded": "N to 2 Ni"}, "top": {"eV_against_the_top_on_the_structures_mesh": 0.0, "parting_N1–H3_Å": 1.36, "bonded": "N to 3 Ni; H to 2 Ni"}, "after": {"eV_against_the_top_on_the_structures_mesh": -1.04, "parting_N1–H3_Å": 2.69, "bonded": "N to 3 Ni; H to 3 Ni"}}, "at_the_top": {"bonds_to_the_slab_Å": {"N1–Ni(s)": [1.88, 1.9, 1.9], "H3–Ni(s)": [1.8, 1.8]}, "own_bonds_Å": {"N1–H2": 1.03}, "bader_charge_e": -0.52, "bader_charges_e": {"N1": -1.03, "H2": 0.4, "H3": 0.1}, "work_function_eV": {"clean": 5.33, "with_it": 4.88}, "d_band_centre_of_the_bonded_atoms_when_clean_eV": -1.46, "moment_of_the_cell_μB": {"clean": 41.45, "with_it": 40.7}, "largest_move_of_a_slab_atom_Å": 0.12, "wavenumbers_cm-1": "1039i 281 362 399 529 639 844 1202 3376", "structure_Å": "N1 0.00 0.00 1.25; H2 0.07 0.04 2.28; H3 -1.18 -0.67 1.10; Ni(s) 1.28 0.74 0.09; Ni(s) -1.26 0.80 0.08; Ni(s) 0.06 -1.49 0.08"}}, "run_times": ["a search for a fragment's poses with the learned potential PET-MAD (67 atoms): 70 s on 16 vCPUs (AMD EPYC).", "a search for a step's saddles with the learned potential PET-MAD (67 atoms): 638 s on 16 vCPUs (AMD EPYC).", "rev-vdW-DF2 search for a saddle and its ends in our DFT code, with the learned potential PET-MAD choosing the steps (67 atoms): 1,130 s on 16 vCPUs (Intel Xeon).", "rev-vdW-DF2 relaxation of a slab in our DFT code (64 atoms): 78 s on 16 vCPUs (AMD EPYC).", "rev-vdW-DF2 single point on a slab in our DFT code, with a search for lower electronic states, 3 runs (64 to 67 atoms): 134 to 168 s each on 16 vCPUs (AMD EPYC, Intel Xeon).", "r²SCAN+rVV10 single point on a slab in our DFT code, with a search for lower electronic states, 2 runs (64 to 67 atoms): 550 to 884 s each on 16 vCPUs (AMD EPYC, Intel Xeon).", "optB88-vdW single point on a slab in our DFT code, with a search for lower electronic states, 2 runs (64 to 67 atoms): 157 to 158 s each on 16 vCPUs (AMD EPYC).", "RPBE single point on a slab in our DFT code, with a search for lower electronic states, 2 runs (64 to 67 atoms): 154 to 316 s each on 16 vCPUs (Intel Xeon).", "searches for saddles and their ends with a learned potential, and not DFT (67 atoms): 7 s on one shared H100.", "rev-vdW-DF2 force constants of an adsorbate by finite differences in our DFT code (67 atoms): 381 s on 16 vCPUs (AMD EPYC)."]}